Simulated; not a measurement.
{"formula": "MgGeTe2", "space_group": "R-3m", "property": "point defect", "of": {"defect": "Ga on Ge's site"}, "method": {"name": "HSE06 supercell at one k-point, with the atoms held where r²SCAN+rVV10 left them after a search in PBEsol, and corrected for its size", "program": "VASP 6.6.1, with our DFT code for the band gap and the permittivities, and pydefect 0.10.1 for the correction"}, "notes": ["Only the nearest neighbours are listed, so longer bonds may be left out."], "caution": "Some of these results are doubtful; see the notes after them.", "values": {"host_band_gap_eV": 0.63, "stable_charges": [1, -1], "further_charges_may_be_stable": true, "transition_levels": [{"charges": "+1/-1", "above_valence_band_eV": 0.25, "below_conduction_band_eV": 0.38}]}, "structure": {"cell": {"a": 4.226, "c": 20.531}, "sites": [["Mg", "3a", 0, 0, 0], ["Ge", "3b", 0, 0, 0.5], ["Te", "6c", 0, 0, 0.2508]], "relaxed_in": "r²SCAN+rVV10", "starting_structure": "a calculated one from the Alexandria database"}, "ground_state": {"method": "r²SCAN+rVV10", "program": "our DFT code", "energy_above_hull_meV_per_atom": 80, "magnetic_order": "none"}, "notes_on_the_results": {"notes": ["Charges from +1 to −1 were calculated, in a supercell of 48 atoms whose images lie 11.1 Å apart. There, at one mean-value k-point, away from Γ, VASP relaxed eight defect structures with PBEsol, and then, with r²SCAN+rVV10, the best at each charge that the defect held. A relaxation stops, often at its first step in the second functional, once it is predicted to gain under 4 meV more in the first or 8 meV in the second, and that gain is counted. One that runs out of steps may have up to 50 meV left. The size correction (after Kumagai and Oba) uses a static permittivity of 61 to over 200 by axis.", "VASP then ran HSE06 on three of the defect's structures and on the perfect cell, with the atoms held. Those are the states that were stable in r²SCAN or might become so, and the hybrid hasn't tested any other charge. The valence-band top is the perfect cell's highest level, moved by r²SCAN's step from its k-point to the true top, and the gap of 0.6 eV is HSE06's by our DFT code. These values leave out spin–orbit coupling, which narrows the ground state's gap by 0.07 eV.", "As the Fermi level rises through the gap, the defect's charge goes from +1 to −1. (+1/−1) lies 0.25 eV above the valence-band top and 0.38 eV below the conduction-band bottom. It takes more than one electron at once, but there the charge 0 lies 0.03 eV higher, so near that a negative U isn't shown.", "Counting from the valence-band top, the study from r²SCAN+rVV10's energies, in the same gap, has (+1/−1) at 0.30 eV.", "At a charge of −1, it has 6 Te at 3.09 to 3.12 Å, where Ge had 6 Te at 2.99 Å. At a charge of +1, it has 6 Te at 2.92 to 2.99 Å, where Ge had 6 Te at 2.99 Å.", "Not every starting structure settled in the search for a distortion that traps a hole at a charge of −1, so a lower state at a charge of 0 may have been missed.", "The remaining notes are on the crystal's structure and ground state.", "In r²SCAN+rVV10, a gap as narrow as this crystal's is often half the real one, or less."], "on_the_method": {"known_error": "Twenty donors' levels were 0.13 eV from measured ones on average, but the eight deeper than 0.1 eV were 0.3 off and the worst 1.2."}}, "run_times": {"this_property": ["Our DFT code, r²SCAN single point, 2 runs (4 atoms): 5 s (108 k-points) and 5 s (392 k-points) on 4 vCPUs (AMD EPYC).", "Our DFT code, r²SCAN single point with band energies, 5 runs (4 atoms): from 5 s (242 k-points, bands at 19 k-points) to 9 s (242 k-points, bands at 150 k-points) on 4 vCPUs, summing to 33 s.", "Our DFT code, HSE06 single point with band energies (4 atoms, 196 k-points, bands at 7 k-points): 70 s on 16 vCPUs (Intel Xeon).", "Our DFT code, r²SCAN DFPT Γ-point phonons, permittivity and Born charges with their ground state (4 atoms, 196 k-points, 784-point k-mesh for the density and further k-points of its own for the field's response): 92 s on 4 vCPUs (Intel Xeon).", "Our DFT code, r²SCAN DFPT Γ-point phonons with their ground state (4 atoms, 500 k-points): 17 s on 16 vCPUs (Intel Xeon).", "pydefect, finite-size charge corrections, 10 runs: 2 to 3 s each on 4 vCPUs (AMD EPYC), summing to 29 s.", "Its runs, timed or not, include those on the perfect crystal, and the semilocal search for the defect's structures."]}}